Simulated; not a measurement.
{"formula": "Ca3Zn8Al3", "space_group": "Immm", "property": "plasma frequency and Fermi velocity", "method": {"name": "r²SCAN", "program": "The DFT code and BoltzTraP2 26.3.1", "known_error": "In our tests on 28 metals, its plasma frequencies missed the measured ones by 13% in the median and were mostly too high, most of all in the magnets Fe and FeSn, at 1.7 and 2.6 times the measured."}, "notes": ["BoltzTraP2 interpolated the bands from 903 irreducible k-points. The sums over the Fermi surface are at 300 K, without spin–orbit coupling. The plasma frequency is Drude's, unscreened. All electrons are taken to have one mean free path λ, which isn't calculated. Correlations that make electrons heavier are left out."], "values": {"plasma_frequency_eV": 4.35, "rms_fermi_velocity_1e5_m_per_s": 5.98, "resistivity_times_mean_free_path_1e-16_ohm_m2": 16.9, "lowest_plasma_frequency_eV": 3.56, "highest_plasma_frequency_eV": 5.46, "resistivity_times_mean_free_path_along_best_axis_1e-16_ohm_m2": 11.4, "resistivity_times_mean_free_path_along_worst_axis_1e-16_ohm_m2": 23.1}, "structure": {"cell": {"a": 4.275, "b": 9.429, "c": 12.849}, "sites": [["Ca", "2a", 0, 0, 0], ["Ca", "4i", 0, 0, 0.3002], ["Zn", "8l", 0, 0.2787, 0.1337], ["Zn", "8l", 0, 0.3616, 0.3337], ["Al", "2d", 0.5, 0, 0.5], ["Al", "4h", 0, 0.2048, 0.5]], "relaxed_in": "r²SCAN", "starting_structure": "a calculated one from the Alexandria database"}, "ground_state": {"method": "r²SCAN", "program": "dft", "energy_above_hull_meV_per_atom": 21, "magnetic_order": "none"}, "notes_on_the_results": {"notes": ["The plasma frequency is 5.46 eV along a, 3.76 along c and 3.56 along b, with a root mean square of 4.35. On their own k-mesh, these sums have 0.37 states per eV and atom at the Fermi level.", "The resistivity times λ is 11.4 × 10⁻¹⁶ Ω m² along a, 21.2 along c and 23.1 along b, with a harmonic mean of 16.9."]}, "run_times": {"this_property": ["r²SCAN single point with band energies, 7 runs (14 atoms, 189 k-points): from 11 s (bands at 54 k-points) to 39 s (bands at 903 k-points) on 16 vCPUs (AMD EPYC), summing to 3.0 min.", "BoltzTraP2, band interpolation and Boltzmann transport, 4 runs (14 atoms, 7 bands): from 6 s (54 irreducible k-points) to 11 s (903 irreducible k-points) on 4 vCPUs (AMD EPYC), summing to 31 s.", "Together these used 51 vCPU-minutes."]}}